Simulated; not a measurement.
{"formula": "AgGa6Al5", "space_group": "C2/m", "property": "plasma frequency and Fermi velocity", "method": {"name": "r²SCAN", "program": "The DFT code and BoltzTraP2 26.3.1", "known_error": "In our tests on 28 metals, its plasma frequencies missed the measured ones by 13% in the median and were mostly too high, most of all in the magnets Fe and FeSn, at 1.7 and 2.6 times the measured."}, "notes": ["BoltzTraP2 interpolated the bands from 6082 irreducible k-points. The sums over the Fermi surface are at 300 K, without spin–orbit coupling. The plasma frequency is Drude's, unscreened. All electrons are taken to have one mean free path λ, which isn't calculated. Correlations that make electrons heavier are left out."], "caution": "The crystal's structure or ground state is in some doubt; see the notes after the results.", "values": {"plasma_frequency_eV": 8.0, "rms_fermi_velocity_1e5_m_per_s": 11.4, "resistivity_times_mean_free_path_1e-16_ohm_m2": 9.31, "lowest_plasma_frequency_eV": 6.44, "highest_plasma_frequency_eV": 8.99, "resistivity_times_mean_free_path_along_best_axis_1e-16_ohm_m2": 7.69, "resistivity_times_mean_free_path_along_worst_axis_1e-16_ohm_m2": 12.9}, "structure": {"cell": {"a": 8.186, "b": 9.42, "c": 5.54, "beta": 102.98}, "sites": [["Ag", "2a", 0, 0, 0], ["Ga", "4i", 0.255, 0, 0.7488], ["Ga", "8j", 0.2474, 0.3321, 0.7469], ["Al", "2d", 0, 0.5, 0.5], ["Al", "4g", 0, 0.3299, 0], ["Al", "4h", 0, 0.1617, 0.5]], "relaxed_in": "r²SCAN", "starting_structure": "a calculated one from the Alexandria database"}, "ground_state": {"method": "r²SCAN", "program": "dft", "energy_above_hull_meV_per_atom": 117, "magnetic_order": "none"}, "notes_on_the_results": {"notes": ["The plasma frequency is 8.99 eV at 3° from c, 8.35 along b and 6.44 at 3° from the normal to the bc plane, with a root mean square of 8.00. On their own k-mesh, these sums have 0.33 states per eV and atom at the Fermi level.", "The resistivity times λ is 7.69 × 10⁻¹⁶ Ω m² at 3° from c, 8.75 along b and 12.9 at 3° from the normal to the bc plane, with a harmonic mean of 9.31.", "The remaining notes are on the crystal's structure and ground state.", "Started from a learned potential's guess instead, DFT relaxes the crystal into another form, with space group C2/m and 16.71 Å³ per atom, which is 12 meV per atom lower, and which the energy above the hull doesn't count."]}, "run_times": {"this_property": ["r²SCAN single point with band energies, 13 runs (12 atoms, 250 k-points): from 8 s (bands at 113 k-points) to 55 s (bands at 1,521 k-points) on 16 vCPUs, summing to 5.4 min.", "BoltzTraP2, band interpolation and Boltzmann transport, 4 runs (12 atoms, 8 bands): from 18 s (113 irreducible k-points) to 37 s (2,062 irreducible k-points) on 4 vCPUs (Intel Xeon), summing to 93 s.", "BoltzTraP2, band interpolation and Boltzmann transport (12 atoms, 8 bands, 6,082 irreducible k-points): 1.8 min on 32 vCPUs (AMD EPYC).", "Together these used 2.5 vCPU-hours."]}}